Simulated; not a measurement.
{"formula": "YPt7Sn2P2", "space_group": "I4/mmm", "property": "orbital make-up of the electronic states", "method": {"name": "r²SCAN, with Löwdin's projections of the states", "program": "our DFT code", "known_error": "In our tests on 61 crystals, our DFT code and VASP agreed within 0.05 eV on a centre and 1 point on a share nine times in ten, but another choice of orbitals often changes a share by 10 to 60% of itself, and typically moves a centre by 0.1 eV, or by 0.3 for an early metal's d and 0.7 for a metal's p."}, "notes": ["Our DFT code projects the states on free atoms' orbitals, made orthogonal by Löwdin's method, and our own script averages over energy, so counts and shares are approximate.", "A shell's centre is the mean energy of the middle 80% of its filled states, over all its element's atoms, and its marks are the means around their 10% and 90% points. Its count includes its share of the bonds, so a formally empty shell has one too.", "Energies are from the Fermi level, and states are counted down to −12 eV, or −17 for Y 4d, Sn 5s, Sn 5p and P 3p. A shell may have gaps between its marks, so its centre is a mean and needn't be a level. Weight in a distant band can pull a mark far out, and the centre too.", "Densities of states are of both spins, and are converged to about 5%, except beside narrow peaks and in dips. Those at the Fermi level are averaged over about 0.1 eV, so beside a steep edge they take in its tail.", "The rest of the states lies in shells that aren't named, such as most elements' outer s, or in no orbital, as between the atoms. Most metals' empty p shells aren't projected on, so their neighbours' counts and shares take in part of that weight.", "The d shell of Y is wide enough to take in part of the neighbours' states, so its weight in the filled states and at the Fermi level can be too high.", "These states are calculated without spin–orbit coupling, which would split Pt 5d and Sn 5p."], "values": {"filled_shells": {"Y 4d": {"electrons_per_atom": 2.3, "centre_eV": -3.75, "lower_mark_eV": -6.3, "upper_mark_eV": -1.0}, "Pt 5d": {"electrons_per_atom": 8.9, "centre_eV": -3.69, "lower_mark_eV": -6.1, "upper_mark_eV": -1.8}, "Sn 5s": {"electrons_per_atom": 1.6, "centre_eV": -6.98, "lower_mark_eV": -9.4, "upper_mark_eV": -1.7}, "Sn 5p": {"electrons_per_atom": 2.4, "centre_eV": -3.15, "lower_mark_eV": -6.9, "upper_mark_eV": -0.5}, "P 3p": {"electrons_per_atom": 3.4, "centre_eV": -5.15, "lower_mark_eV": -7.5, "upper_mark_eV": -1.2}}, "states_at_the_fermi_level_per_eV_per_atom": 0.3, "mean_states_per_eV_per_atom_in_ranges_from_the_fermi_level": {"−1.5 to 0 eV": 0.42, "−0.3 to 0 eV": 0.37, "0 to 0.3 eV": 0.3, "0 to 1.5 eV": 0.33}, "shares_at_the_fermi_level_percent": {"Pt 5d": 34, "Sn 5p": 23, "P 3p": 16, "Sn 5s": 5, "Y 4d": 3, "the rest": 19}, "states_at_the_fermi_level_per_eV_per_atom_of_its_element": {"Y 4d": 0.12, "Pt 5d": 0.18, "Sn 5s": 0.082, "Sn 5p": 0.41, "P 3p": 0.29}}, "structure": {"cell": {"a": 3.912, "c": 29.921}, "sites": [["Y", "2a", 0, 0, 0], ["Pt", "2b", 0, 0, 0.5], ["Pt", "4e", 0, 0, 0.3054], ["Pt", "8g", 0, 0.5, 0.0742], ["Sn", "4e", 0, 0, 0.213], ["P", "4e", 0, 0, 0.3819]], "relaxed_in": "r²SCAN", "starting_structure": "a calculated one from the Alexandria database"}, "ground_state": {"method": "r²SCAN", "program": "our DFT code", "energy_above_hull_meV_per_atom": 70, "magnetic_order": "none"}, "notes_on_the_results": {"notes": ["Within 1.5 eV of the Fermi level the density of states, per eV and atom and averaged over about 0.1 eV, is highest (0.58) at −1.05 eV. Within 1.5 eV of the Fermi level it is lowest (0.28) at +0.05 eV."]}, "run_times": {"this_property": ["Our DFT code, r²SCAN single point with density of states (12 atoms, 9×9×9 k-mesh, 17×17×17 k-mesh for the density of states): 66 s on 16 vCPUs (AMD EPYC)."]}}